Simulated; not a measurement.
{"formula": "YMg2Pt9", "space_group": "P4/mmm", "property": "relaxed structure and formation energy", "method": {"name": "r²SCAN", "program": "our DFT code", "known_error": "On alloys and other crystals with few anions or none in our tests, it missed measured formation enthalpies by 0.05 eV per atom and volumes by 1.5% on average. Its competing phases and elements may have used any of our builds. Put on one zero, their energies agreed within 0.13 meV per atom in nine of ten, but about one magnetic run in fifty ended in another state."}, "notes": ["A learned potential took the relaxation's first steps, and DFT finished it. No distortion of lower symmetry was looked for, except any that an order of spins or orbitals brings, so the crystal may be unstable against one.", "The values with spin–orbit coupling rest on a further run, with no atom moved. All the others leave it out. In our tests on six compounds, our DFT code and VASP differed by 0.01 eV per atom on average in the coupling's effect on the formation energy.", "The hull is built from a list of measured and predicted phases of these elements, in the same method. Most of those were relaxed by a learned potential and then loosely by DFT, which in a few left the potential's cell as it was.", "In our tests the cohesive energies of 22 transition metals missed by 0.4 eV per atom on average, and a compound carries its elements' errors in proportion.", "The states at the Fermi level are averaged over about 0.1 eV.", "A label such as Pt1 counts that element's sites, in the structure's order.", "The formation energy is relative to hcp Y (ferromagnetic in r²SCAN, unlike the real metal; the moments lower that metal by about 40 meV per Y atom), hcp Mg and fcc Pt.", "Our list of phases has no other structure of this formula, so none was compared."], "values": {"formation_energy_eV_per_atom": -0.759, "energy_above_hull_meV_per_atom": 10, "cohesive_energy_eV_per_atom": 5.65, "band_gap_eV": 0.0, "states_at_fermi_level_per_eV_per_atom": 0.8, "unenhanced_sommerfeld_coefficient_mJ_per_K2_per_mol_of_atoms": 1.89, "density_g_per_cm3": 16.53, "volume_Å3_per_atom": 15.85, "magnetic_order": "none", "formation_energy_with_spin_orbit_eV_per_atom": -0.723, "band_gap_with_spin_orbit_eV": 0.0, "states_at_fermi_level_with_spin_orbit_per_eV_per_atom": 0.81, "dimensions_of_bonding": 3, "is_polar": false, "nearest_neighbours_Å": {"Mg–Pt": 2.76, "Pt–Pt": 2.77, "Y–Pt": 2.82}, "neighbours": {"Y": "12 Pt (4 at 2.82 and 8 at 2.91 Å) [cuboctahedron]", "Mg": "12 Pt (4 at 2.76, 4 at 2.78 and 4 at 2.82 Å) [cuboctahedron]", "Pt1": "4 Y at 2.82 Å and 8 Pt at 2.91 Å [cuboctahedron]", "Pt2": "4 Mg at 2.76 Å and 8 Pt (4 at 2.78 and 4 at 2.82 Å) [cuboctahedron]", "Pt3": "8 Pt (4 at 2.77 and 4 at 2.78 Å) and 4 Mg at 2.82 Å [cuboctahedron]", "Pt4": "8 Pt (2 at 2.77, 4 at 2.82 and 2 at 2.91 Å), 2 Mg at 2.78 Å and 2 Y at 2.91 Å [cuboctahedron]"}, "shortest_distances_of_other_pairs_Å": {"Mg–Mg": 3.82, "Y–Y": 3.99}, "lowest_mixture_of_other_formulas": [{"formula": "MgPt3", "space_group": "Pm-3m", "share_of_atoms": 0.667, "formation_energy_eV_per_atom": -0.625, "structure_is_from": "the Materials Project"}, {"formula": "YPt3", "space_group": "Pm-3m", "share_of_atoms": 0.333, "formation_energy_eV_per_atom": -1.057, "structure_is_from": "the Materials Project"}], "energy_above_that_mixture_meV_per_atom": 10}, "structure": {"cell": {"a": 3.994, "c": 11.923}, "sites": [["Y", "1a", 0, 0, 0], ["Mg", "2g", 0, 0, 0.3397], ["Pt", "1c", 0.5, 0.5, 0], ["Pt", "2e", 0, 0.5, 0.5], ["Pt", "2h", 0.5, 0.5, 0.3381], ["Pt", "4i", 0, 0.5, 0.1777]], "relaxed_in": "r²SCAN", "before_relaxation": {"source": "a calculated one from the Alexandria database", "space_group": "P4/mmm", "cell": {"a": 4.028, "c": 12.01}, "sites": [["Y", "1a", 0, 0, 0], ["Mg", "2g", 0, 0, 0.3402], ["Pt", "1c", 0.5, 0.5, 0], ["Pt", "2e", 0, 0.5, 0.5], ["Pt", "2h", 0.5, 0.5, 0.338], ["Pt", "4i", 0, 0.5, 0.1778]]}}, "notes_on_the_results": {"notes": ["The relaxed crystal is itself among the listed phases, one from Alexandria.", "No lower state came from starting with parallel or opposed spins."]}, "run_times": {"relaxation_and_ground_state": ["The learned potential PET-MAD, first guess at the structure, which DFT may not use (12 atoms): 14 s on 4 vCPUs (AMD EPYC).", "Our DFT code, r²SCAN single point, 17 runs (12 atoms): from 11 s to 35 s (both of those: 243 k-points, spin-polarised, light settings) on 4 vCPUs (AMD EPYC), summing to 5.7 min.", "Our DFT code, r²SCAN single point, 4 runs (12 atoms, 243 k-points, spin-polarised, light settings): 10 to 18 s each on 16 vCPUs (AMD EPYC), summing to 57 s.", "Our DFT code, r²SCAN relaxation (12 atoms, 196 k-points, 4 steps): 8 s on 16 vCPUs (AMD EPYC).", "Our DFT code, r²SCAN single point with band energies (12 atoms, 256 k-points, bands at 126 k-points): 10 s on 16 vCPUs (AMD EPYC).", "Our DFT code, r²SCAN single point with density of states (12 atoms, 150 k-points, 1,200-point k-mesh for the density of states): 10 s on 16 vCPUs (AMD EPYC).", "Our DFT code, r²SCAN+SOC single point with density of states (12 atoms, 150 k-points, 1,200-point k-mesh for the density of states): 30 s on 16 vCPUs (AMD EPYC).", "Together these used 54 vCPU-minutes."]}}